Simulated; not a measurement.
{"material": "amorphous SiO₂/largely crystalline HfO₂ with an oxide layer of 50% Nb and 50% P", "family": "dipole layers between amorphous silica and largely crystalline hafnia", "design": {"dopant": "P", "codopant": "Nb", "share": 50}, "added_cations_1e14_per_cm2": {"Nb": 3.63, "P": 3.63}, "method": "Learned potentials made this structure. NEP89 quenched the two films, and PET-MAD relaxed them, and then, with every mass set to 25 u, melted the middle of the stack at 5000 K, held it at 3200 K for 4.5 ps, cooled it to 1400 K in 9 ps and then to 100 K, and relaxed it. r²SCAN at 500 eV (PAW, Γ point, dipole correction) then relaxed it for up to 12 steps, towards 0.12 eV/Å. Atoms tagged 0 stayed where the potentials put them, and those tagged 2 moved as one body. The undoped stacks' and crystalline oxides' values were calculated beforehand in the DFT code, with the same PAW files. A threshold shift is the vacuum step of a blank, which is the same stack with a layer of HfO₂, less this stack's. In trials with P alone, no chain of bonds joined the silica to the hafnia in 3 of 16 cells. The shift of such a cell is that of two separate faces with the oxide between them, and not of a bonded gate stack.", "check_against_measurements": "This method missed its check: for six elements, differences between mean shifts were 0.32 V off, where 0.25 was allowed and predicting no change gives 0.44. That supports a large change's direction, and not its size. The other quantities are unchecked. No measured shift was compared for Nb. No measured shift was compared for P.", "limits": "There is no silicon channel, gate metal or fixed charge, and the layer was put at the interface by hand. The potentials have no explicit long-range electrostatics. PET-MAD's energies favour large dipoles more than r²SCAN's do, so it probably exaggerates differences between layers. The slab's free faces can set its gap. The melt's height is fixed by an assumed volume for each oxide, which the added thickness mostly repeats.", "note": "This is one small glass. Its step scatters from glass to glass by 0.6 to 1.2 V, depending on the layer, so only the mean of many is a prediction. A state's shares are as the DFT code divides it among the atoms, and another division would give other shares.", "zero_of_the_shifts": "The blank only adds HfO₂ to HfO₂, which should shift nothing, yet its vacuum step lies 0.26 ± 0.05 V from that of the stack with no layer, for an unknown cause. So the zero of these shifts is unsure by about that much, and those from the blank were mostly more negative than the measured ones.", "threshold_shift_of_all_cells_V": {"mean": -0.368, "standard_error": 0.099, "cells": 125, "mean_from_the_stack_with_no_layer": -0.098}, "r2SCAN": {"vacuum_step_hafnia_less_silica_eV": -2.004, "slab_gap_eV": 2.746, "highest_filled_state_shares": {"Si": 0.0, "O": 0.96, "Hf": 0.01, "Nb": 0.0, "P": 0.02}, "lowest_empty_state_shares": {"Si": 0.0, "O": 0.33, "Hf": 0.06, "Nb": 0.61, "P": 0.0}, "threshold_shift_V": 0.757, "largest_force_left_eV_per_angstrom": 0.079, "dopants": {"Nb": {"effective_coordination_number": 5.13, "oxygen_bond_angstrom": 1.939, "share_of_its_oxygens_on_Si": 0.21, "share_of_its_oxygens_on_Hf": 0.68}, "P": {"effective_coordination_number": 3.79, "oxygen_bond_angstrom": 1.535, "share_of_its_oxygens_on_Si": 0.07, "share_of_its_oxygens_on_Hf": 0.64}}, "Si_O_Si_bridges": 45, "oxygens_on_one_Si": 6, "O_O_bonds": 0}, "structure_from_the_learned_potentials": {"cell_angstrom": [10.5, 10.5, 30.0], "elements": "Si O O O O O O Si O Si O O Si O Si Si O O O O O O O Si O Si Si Si O Si O O Si O Si O O O Si Si O O O O O O Si Si O O O O O O Si Si O O O O O Si Si O O O O Si O Si O Si Hf O O Hf O O Hf Hf Hf O O Hf O O Hf O O O O O O Hf Hf O O Hf O O O O O O O O Hf O O Hf O O Hf Hf O O Hf O O O O O O Hf O Hf O O O Hf O O O Hf Hf Hf Hf O O O O O Hf Hf Nb O O O P O O O Nb O Nb P O O O O O O O O O O O O Nb P O P", "tags": "1110101010101110100110010101011000111110100101100001110011010011010000012111122211122211212122121112111211122212212212112221211112122121212122221111111111111111111111111111", "positions_angstrom": [[7.292, 4.106, 11.916], [2.463, 10.269, 11.252], [0.213, 3.142, 15.823], [4.388, 4.452, 6.084], [2.543, 7.556, 11.516], [7.135, 4.186, 6.017], [2.404, 2.435, 11.791], [8.097, 5.47, 6.392], [6.746, 2.609, 12.151], [2.338, 1.19, 5.828], [6.426, 1.344, 9.824], [5.652, 2.505, 7.461], [5.67, 7.394, 9.635], [7.102, 6.646, 9.772], [9.932, 5.268, 12.466], [0.326, 8.301, 8.453], [8.235, 8.352, 11.76], [5.387, 7.601, 8.062], [7.51, 8.94, 6.995], [6.895, 10.497, 12.128], [3.746, 5.66, 12.714], [2.685, 3.723, 7.796], [7.8, 0.941, 7.586], [1.6, 3.612, 11.009], [9.202, 10.196, 5.44], [6.194, 1.276, 11.438], [0.176, 9.542, 5.771], [9.618, 6.6, 15.207], [9.549, 5.746, 5.692], [3.188, 1.204, 11.084], [9.79, 6.305, 11.225], [5.148, 8.707, 5.8], [6.307, 1.23, 8.233], [0.181, 9.492, 7.385], [1.761, 8.852, 10.968], [6.296, 5.257, 12.443], [9.533, 8.19, 9.415], [4.507, 6.472, 10.246], [7.347, 5.198, 9.11], [5.132, 10.328, 6.056], [8.636, 4.362, 12.758], [1.743, 5.409, 5.856], [5.978, 4.854, 8.298], [2.456, 4.93, 10.572], [0.517, 6.892, 7.663], [3.374, 1.636, 9.512], [3.279, 6.147, 11.239], [0.481, 6.482, 6.089], [0.49, 7.967, 5.303], [2.345, 2.781, 5.371], [3.814, 0.568, 5.511], [5.858, 8.743, 10.515], [1.626, 8.639, 9.356], [0.528, 4.162, 12.062], [2.765, 4.144, 6.226], [6.256, 7.944, 6.731], [7.637, 4.178, 10.314], [6.068, 8.03, 13.07], [8.501, 5.274, 7.968], [4.631, 1.105, 11.758], [6.557, 0.323, 5.393], [7.849, 10.387, 6.324], [6.742, 8.908, 11.889], [0.279, 8.791, 11.616], [1.267, 0.123, 5.199], [1.12, 2.871, 9.609], [5.297, 0.058, 7.682], [2.272, 2.344, 8.542], [1.971, 1.234, 7.412], [5.749, 4.013, 6.907], [7.004, 6.656, 6.112], [9.559, 7.901, 11.017], [10.033, 2.197, 24.366], [4.588, 3.862, 20.694], [7.368, 2.183, 19.263], [0.678, 5.807, 20.694], [9.952, 0.291, 20.675], [3.635, 3.946, 24.793], [2.192, 7.445, 23.271], [4.783, 5.694, 24.359], [3.358, 0.307, 19.456], [5.588, 5.595, 15.224], [2.095, 2.065, 19.099], [10.031, 5.696, 24.375], [6.033, 5.695, 22.774], [6.075, 0.444, 24.74], [0.652, 2.17, 20.634], [7.175, 3.964, 21.086], [8.883, 7.448, 24.801], [7.209, 5.623, 19.081], [8.886, 0.453, 24.801], [4.732, 0.524, 20.913], [8.884, 3.945, 24.796], [4.782, 9.192, 24.365], [0.833, 9.067, 20.649], [0.782, 9.19, 22.789], [7.235, 0.567, 21.124], [8.608, 3.919, 19.459], [9.964, 3.864, 20.907], [0.826, 3.948, 24.739], [9.69, 5.746, 19.293], [0.516, 0.317, 16.879], [7.194, 7.284, 21.056], [3.31, 9.193, 22.977], [9.896, 7.57, 20.9], [2.368, 9.09, 19.318], [1.54, 2.036, 16.991], [8.562, 2.198, 22.977], [0.826, 0.446, 24.739], [7.448, 7.447, 23.268], [9.796, 2.114, 19.06], [3.634, 7.444, 24.792], [10.033, 9.196, 24.376], [3.032, 4.241, 19.255], [8.561, 9.199, 22.99], [3.307, 5.695, 22.976], [5.933, 9.185, 20.639], [0.789, 2.196, 22.784], [1.926, 3.961, 21.01], [1.87, 7.432, 21.263], [0.781, 5.699, 22.787], [3.313, 2.194, 22.982], [6.076, 3.951, 24.74], [5.86, 2.252, 20.696], [3.635, 0.443, 24.796], [5.743, 5.658, 20.589], [10.286, 8.714, 18.739], [1.905, 9.171, 14.733], [2.094, 5.979, 19.22], [7.449, 0.448, 23.273], [4.756, 7.481, 20.552], [8.56, 5.698, 22.986], [6.074, 7.441, 24.735], [6.771, 5.988, 16.921], [7.446, 3.948, 23.267], [3.886, 7.572, 18.566], [4.781, 2.195, 24.372], [4.52, 5.554, 18.901], [6.035, 2.201, 22.789], [0.973, 3.963, 17.889], [0.825, 7.447, 24.749], [6.036, 9.191, 22.782], [2.197, 3.944, 23.267], [2.198, 0.444, 23.268], [8.471, 0.596, 19.488], [4.26, 9.928, 15.382], [3.924, 7.602, 14.538], [8.471, 0.01, 17.591], [10.376, 4.272, 16.82], [2.743, 1.603, 15.281], [1.96, 0.441, 21.104], [4.892, 2.05, 18.724], [5.253, 6.369, 13.63], [5.501, 7.342, 17.396], [9.862, 9.372, 17.066], [3.795, 0.754, 15.967], [9.88, 8.17, 15.587], [7.733, 9.224, 19.637], [2.966, 8.127, 16.789], [3.522, 3.399, 17.248], [10.236, 6.183, 13.772], [6.071, 3.796, 17.223], [0.08, 5.695, 16.261], [8.948, 4.147, 17.361], [5.087, 1.665, 16.232], [8.242, 7.509, 17.655], [8.092, 6.202, 15.389], [4.854, 9.448, 18.942], [8.51, 7.314, 19.488], [4.962, 2.814, 17.366], [3.151, 0.535, 17.349], [3.104, 8.586, 15.332]]}, "structure_after_r2SCAN": {"cell_angstrom": [10.5, 10.5, 30.0], "elements": "Si O O O O O O Si O Si O O Si O Si Si O O O O O O O Si O Si Si Si O Si O O Si O Si O O O Si Si O O O O O O Si Si O O O O O O Si Si O O O O O Si Si O O O O Si O Si O Si Hf O O Hf O O Hf Hf Hf O O Hf O O Hf O O O O O O Hf Hf O O Hf O O O O O O O O Hf O O Hf O O Hf Hf O O Hf O O O O O O Hf O Hf O O O Hf O O O Hf Hf Hf Hf O O O O O Hf Hf Nb O O O P O O O Nb O Nb P O O O O O O O O O O O O Nb P O P", "tags": "1110101010101110100110010101011000111110100101100001110011010011010000012111122211122211212122121112111211122212212212112221211112122121212122221111111111111111111111111111", "positions_angstrom": [[7.305, 4.069, 11.883], [2.455, 10.269, 11.248], [0.305, 3.043, 15.788], [4.388, 4.452, 6.084], [2.55, 7.55, 11.521], [7.135, 4.186, 6.017], [2.402, 2.432, 11.786], [8.097, 5.47, 6.392], [6.762, 2.576, 12.144], [2.338, 1.19, 5.828], [6.42, 1.315, 9.828], [5.652, 2.505, 7.461], [5.668, 7.378, 9.63], [7.095, 6.622, 9.786], [9.936, 5.245, 12.421], [0.326, 8.301, 8.453], [8.239, 8.349, 11.753], [5.387, 7.601, 8.062], [7.51, 8.94, 6.995], [6.867, 10.468, 12.151], [3.752, 5.63, 12.705], [2.685, 3.723, 7.796], [7.8, 0.941, 7.586], [1.602, 3.597, 10.987], [9.202, 10.196, 5.44], [6.187, 1.248, 11.437], [0.176, 9.542, 5.771], [9.734, 6.525, 15.172], [9.549, 5.746, 5.692], [3.185, 1.201, 11.079], [9.78, 6.296, 11.198], [5.148, 8.707, 5.8], [6.307, 1.23, 8.233], [0.181, 9.492, 7.385], [1.764, 8.842, 10.968], [6.294, 5.213, 12.391], [9.529, 8.199, 9.41], [4.504, 6.465, 10.248], [7.35, 5.185, 9.106], [5.132, 10.328, 6.056], [8.637, 4.353, 12.735], [1.743, 5.409, 5.856], [5.978, 4.854, 8.298], [2.454, 4.921, 10.569], [0.517, 6.892, 7.663], [3.38, 1.643, 9.513], [3.278, 6.137, 11.236], [0.481, 6.482, 6.089], [0.49, 7.967, 5.303], [2.345, 2.781, 5.371], [3.814, 0.568, 5.511], [5.856, 8.728, 10.511], [1.625, 8.628, 9.359], [0.507, 4.127, 12.017], [2.765, 4.144, 6.226], [6.256, 7.944, 6.731], [7.65, 4.14, 10.288], [6.079, 7.975, 13.054], [8.501, 5.274, 7.968], [4.623, 1.104, 11.764], [6.557, 0.323, 5.393], [7.849, 10.387, 6.324], [6.738, 8.88, 11.882], [0.282, 8.773, 11.615], [1.267, 0.123, 5.199], [1.114, 2.857, 9.597], [5.297, 0.058, 7.682], [2.272, 2.344, 8.542], [1.971, 1.234, 7.412], [5.749, 4.013, 6.907], [7.004, 6.656, 6.112], [9.56, 7.896, 11.004], [10.217, 2.109, 24.331], [4.766, 3.772, 20.661], [7.522, 2.094, 19.218], [0.848, 5.723, 20.658], [10.136, 0.203, 20.627], [3.82, 3.858, 24.758], [2.377, 7.356, 23.236], [4.968, 5.606, 24.324], [3.528, 0.236, 19.42], [5.673, 5.532, 15.192], [2.234, 1.985, 19.055], [10.216, 5.608, 24.34], [6.217, 5.607, 22.739], [6.259, 0.356, 24.706], [0.82, 2.086, 20.602], [7.356, 3.882, 21.05], [9.068, 7.359, 24.767], [7.369, 5.535, 19.035], [9.071, 0.365, 24.766], [4.908, 0.445, 20.882], [9.069, 3.857, 24.762], [4.966, 9.104, 24.33], [1.011, 8.983, 20.61], [0.967, 9.102, 22.755], [7.418, 0.494, 21.092], [8.781, 3.834, 19.429], [10.144, 3.785, 20.879], [1.01, 3.86, 24.704], [9.853, 5.657, 19.27], [0.614, 0.23, 16.893], [7.375, 7.17, 21.024], [3.495, 9.105, 22.942], [10.072, 7.489, 20.856], [2.552, 9.018, 19.298], [1.633, 1.944, 16.959], [8.747, 2.109, 22.942], [1.011, 0.358, 24.704], [7.633, 7.358, 23.233], [9.948, 2.044, 19.042], [3.819, 7.356, 24.757], [10.218, 9.108, 24.342], [3.2, 4.158, 19.215], [8.746, 9.11, 22.955], [3.491, 5.607, 22.941], [6.097, 9.108, 20.603], [0.974, 2.107, 22.749], [2.112, 3.871, 20.974], [2.047, 7.346, 21.227], [0.965, 5.611, 22.753], [3.498, 2.105, 22.948], [6.26, 3.863, 24.705], [6.031, 2.168, 20.659], [3.82, 0.354, 24.761], [5.917, 5.567, 20.55], [10.47, 8.63, 18.699], [1.957, 9.116, 14.771], [2.247, 5.88, 19.181], [7.634, 0.359, 23.238], [4.943, 7.395, 20.51], [8.745, 5.61, 22.952], [6.259, 7.353, 24.7], [6.875, 5.876, 16.866], [7.63, 3.86, 23.233], [4.056, 7.498, 18.524], [4.966, 2.106, 24.337], [4.687, 5.464, 18.869], [6.22, 2.113, 22.754], [1.081, 3.882, 17.846], [1.01, 7.359, 24.714], [6.22, 9.102, 22.748], [2.382, 3.856, 23.232], [2.383, 0.355, 23.234], [8.637, 0.517, 19.452], [4.344, 9.855, 15.333], [3.951, 7.52, 14.532], [8.59, -0.079, 17.594], [10.491, 4.187, 16.773], [2.829, 1.523, 15.252], [2.142, 0.369, 21.07], [5.036, 1.969, 18.674], [5.28, 6.31, 13.601], [5.652, 7.266, 17.359], [9.974, 9.264, 17.043], [3.888, 0.676, 15.928], [10.002, 8.088, 15.554], [7.907, 9.13, 19.65], [3.082, 8.072, 16.793], [3.657, 3.329, 17.21], [10.308, 6.136, 13.721], [6.203, 3.699, 17.167], [0.206, 5.6, 16.196], [9.067, 4.087, 17.326], [5.188, 1.582, 16.178], [8.404, 7.462, 17.636], [8.212, 6.122, 15.389], [5.026, 9.372, 18.91], [8.672, 7.22, 19.452], [5.086, 2.728, 17.313], [3.267, 0.455, 17.318], [3.17, 8.522, 15.329]]}, "run_times": ["melt and quench of 2 cells with the learned potential PET-MAD, 64 runs (172 atoms): 2,159 to 6,848 s each on 4 vCPUs (AMD EPYC, Intel Xeon).", "r²SCAN relaxation, 127 runs (172 atoms): 137 to 785 s each on 16 vCPUs (AMD EPYC, Intel Xeon).", "HSE06 single point, 4 runs (172 atoms): 536 to 922 s each on 16 vCPUs (AMD EPYC, Intel Xeon)."]}